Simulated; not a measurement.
{"formula": "BaY2S4", "space_group": "Pnma", "property": "refractive index and optical absorption", "method": {"name": "r²SCAN+rVV10 by independent particles, moved to HSE06's gap, without excitons, local fields, phonons or spin–orbit coupling", "program": "dft", "known_error": "In our tests on 54 crystals with direct gaps over 1.2 eV, it missed the refractive index measured below the gap by 3% on average, while Abbe numbers were about a quarter too high, and absorption near the edge was often only half the measured."}, "notes": ["The onsets share the error of HSE06's gap. In our tests on 150 semiconductors to which it gave 1 to 4 eV, HSE06 missed the measured gap by 0.3 eV on average, and was up to about 1 eV too narrow in ionic ones.", "The remaining notes are on the crystal's structure and ground state.", "The gap in r²SCAN+rVV10 is typically 20 to 30% too narrow, by our tests."], "values": {"refractive_index_at_long_wavelengths": 2.33, "electronic_permittivity": 5.43, "refractive_index_at_589_nm": 2.45, "refractive_index_at_589_nm_by_polarisation": {"along a": 2.42, "along b": 2.47, "along c": 2.46}, "birefringence_at_long_wavelengths": 0.044, "birefringence_at_589_nm": 0.055, "abbe_number": null, "onset_of_direct_absorption_at_1_per_μm_eV": 3.44, "onset_above_band_gap_eV": 0.78, "onset_of_direct_absorption_at_10_per_μm_eV": 4.06, "direct_absorption_at_589_nm_per_μm": 0, "efficiency_of_an_ideal_solar_cell_0.5_μm_thick_by_direct_absorption_percent": 2.0}, "structure": {"cell": {"a": 12.217, "b": 4.031, "c": 14.492}, "sites": [["Ba", "4c", 0.2424, 0.25, 0.1618], ["Y", "4c", 0.0678, 0.25, 0.3916], ["Y", "4c", 0.0788, 0.25, 0.8984], ["S", "4c", 0.0818, 0.25, 0.5774], ["S", "4c", 0.2925, 0.25, 0.8358], ["S", "4c", 0.3748, 0.25, 0.5234], ["S", "4c", 0.478, 0.25, 0.283]], "relaxed_in": "r²SCAN+rVV10", "starting_structure": "a calculated one from the Materials Project"}, "ground_state": {"method": "r²SCAN+rVV10", "program": "dft", "energy_above_hull_meV_per_atom": 0, "magnetic_order": "none"}, "notes_on_the_results": {"notes": ["Every transition is moved up by 0.56 eV, which makes the least direct gap 2.65 eV, as in HSE06. That is also its band gap.", "The transition across r²SCAN+rVV10's least direct gap, at Γ, is forbidden or nearly so: its Kane energy 2|p|²/m is under 0.01 eV. The first transition at that point whose mean Kane energy is 1 eV or more lies 0.95 eV higher.", "Direct absorption that is under 1 per μm, but can still matter in a thick piece, begins at the least direct gap of 2.65 eV.", "Some polarisation reaches 1 per μm at 3.24 eV, and at 3.54 eV all of them do, a spread of 0.30 eV. By axis, it is first reached at 3.43 eV along a, 3.54 eV along b and 3.24 eV along c.", "Up to 10 eV, the mean ε₂, smoothed, has peaks of 8.1 at 4.8 eV and 8.2 at 7.0 eV.", "The mean index rises by 0.0970 from 656 to 486 nm, for an Abbe number of 14.9, which doesn't count, since the crystal absorbs at or near those wavelengths.", "Sunlight (AM1.5G) offers 4.5 mA/cm² above the band gap of 2.65 eV, of which a film 500 nm thick on a mirror, with no reflection at its front, absorbs 1.0. With only the radiative loss of a perfect absorber with that gap, a film's efficiency would be 2.0%."]}, "run_times": {"this_property": ["HSE06 single point (28 atoms, 12 k-points): 24 s on 32 vCPUs (AMD EPYC).", "r²SCAN+rVV10 single point with independent-particle optics, 2 runs (28 atoms, 24 k-points): 19 s (1 k-point for the optics, 109 empty bands) and 9.1 min (189 empty bands) on 16 vCPUs (AMD EPYC).", "Together these used 2.7 vCPU-hours."]}}